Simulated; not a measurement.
{"reaction": "InEt2(hmds) + HF → InEtF(hmds) + C2H6", "what": "Exchange of Et in (bis(trimethylsilyl)amido)diethylindium (INCA-1) with HF, in the gas", "ligands": {"Et": "ethyl", "hmds": "bis(trimethylsilyl)amido"}, "about": "Each species is calculated as one uncharged molecule in vacuum, in its lowest form found, whatever its form in a real solid, liquid or vapour. Molecules are chosen to fill series, and some have never been made.", "series": ["Exchange of Et in InEt2(hmds) with a co-reactant, in the gas"], "method": {"program": "The DFT code, in Gaussian basis sets, with all electrons and scalar relativity (X2C).", "structures": "Shapes, conformers and spins were searched with the learned potential OrbMol-v2. The lowest few of each spin were then relaxed in PBE0-D3(BJ), which also gave the harmonic vibrations. That used x2c-TZVPPall on C and H, and the energies' basis on other atoms.", "energies": "Single points on those structures, each with a search for lower electronic states, in x2c-TZVPPall (quadruple zeta from K on) with added diffuse functions, and with no counterpoise correction. Open shells are unrestricted, and so is a singlet where that lowers it. Each species has the spin that is lowest in ωB97M-V, which is the main method. ωB97M(2) is a double hybrid.", "CCSD(T)": "On restricted Hartree–Fock orbitals, in x2c-TZVPPall, plus MP2's change on going to x2c-QZVPPall with added diffuse functions. Hf to Hg instead have cc-pwCVTZ-PP and cc-pwCVQZ-PP, with core potentials. The valence is correlated, with any shells just under it, and the rest is frozen. It isn't extrapolated to a complete basis.", "thermal_terms": "An ideal gas at 1 bar, of rigid rotors with PBE0-D3(BJ)'s unscaled harmonic vibrations. The entropy of modes under about 100 cm⁻¹ is damped by Grimme's formula. Only one conformer counts, so entropies and free energies of floppy molecules are rough. All the methods share these terms, and the spin–orbit shift.", "charges_and_bond_orders": "Intrinsic charges and spin populations come from the DFT code's own form of intrinsic atomic orbitals, and bond orders are Wiberg–Mayer indices in similar orbitals.", "spin_orbit_coupling": "Its shift is that of self-consistent two-component PBE0, in a triple-zeta basis with spin–orbit core potentials on heavy atoms. A light degenerate radical has its first-order lowering instead, and a free F, Cl or Br atom has its hydride's shift plus that lowering (an atom's from the DFT code's built-in PBE atom)."}, "check_against_measurements": "This reaction counts as unchecked, as the check had too few cases like it. On 30 measured exchange enthalpies (nearly all the mean, per ligand, of replacing all of a centre's halides, methyls or hydrides with HF or water), ωB97M-V is off by a mean of 5 kJ/mol (11%), and passes the marks that were set beforehand.", "check_of_the_search": "Of 139 random reactions that were searched again, with 2.5 times the effort and other random starts, 0 of 263 species and 2 of 32 saddles came out over 4 kJ/mol lower. The largest fall in a barrier was 41 kJ/mol (13%). The reaction enthalpies moved by a mean of 0.1 kJ/mol (0.04%). That leaves out 1 whose repeat hadn't ended.", "products_less_reactants": {"enthalpy_at_298_K_kJ_per_mol": {"ωB97M-V": -104.8, "PBE0-D3(BJ)": -100.0, "r²SCAN-D4": -116.8, "ωB97M(2)": -108.7, "CCSD(T)": -99.3}, "agreement": "The 5 values agree on its sign. They span 17 kJ/mol, or 17% of ωB97M-V's.", "its_parts_kJ_per_mol": {"ωB97M-V electronic energy": -110.6, "spin–orbit shift": 0.3, "PBE0-D3(BJ) zero-point energy": 9.4, "heating to 298 K": -3.9}, "PBE0-D3(BJ)_entropy_at_298_K_J_per_mol_K": 11, "ωB97M-V_Gibbs_energy_at_1_bar_kJ_per_mol": {"298 K": -108, "500 K": -111, "700 K": -114}, "D3(BJ)_dispersion's_part_of_PBE0's_value_kJ_per_mol": 18.2}, "barrier": {"path": "One step, in the reactant's spin, in which one molecule of the co-reactant binds to the centre, and passes a hydrogen to the leaving ligand's donor atom. No other mechanism was searched, and one may be faster. Any complex of the two reactants isn't calculated here. Where a Lewis acid meets a base such as NH3 or H2O, the barrier from their complex can be higher by 100 kJ/mol or more.", "search": "It's the lowest found in 48 tries with the learned potential OrbMol-v2, refined in PBE0-D3(BJ). It was followed downhill to both sides in PBE0-D3(BJ) too.", "check_against_measurements": "This kind of step is unchecked, as the check had no such case. A check on 9 measured activation energies (of β-hydride elimination from alkyls of B, Al and Ga, and of the decay of SiH4, Si2H6 and GeH4) missed its marks, as only 5 gave a saddle in PBE0. With ωB97M-V added for such saddles, 9 of the same cases give one, and ωB97M-V is off by a mean of 10 kJ/mol (6.3%), and most on Si2H6, whose saddle lies under its products. Its changes between like molecules are 83% off, and too few are clear for a verdict.", "from_the_separate_reactants_to_the_saddle_without_tunnelling": {"enthalpy_at_298_K_kJ_per_mol": {"ωB97M-V": 13.9, "PBE0-D3(BJ)": 9.4, "r²SCAN-D4": -3.8, "ωB97M(2)": 17.6, "CCSD(T)": 24.2}, "agreement": "The 5 values leave its sign open, as at least one is within 4 kJ/mol of zero. They span 28 kJ/mol, or 203% of ωB97M-V's.", "its_parts_kJ_per_mol": {"ωB97M-V electronic energy": 19.4, "spin–orbit shift": 0.3, "PBE0-D3(BJ) zero-point energy": -0.8, "heating to 298 K": -5.0}, "PBE0-D3(BJ)_entropy_at_298_K_J_per_mol_K": -151, "ωB97M-V_Gibbs_energy_at_1_bar_kJ_per_mol": {"298 K": 59, "500 K": 90, "700 K": 121}, "D3(BJ)_dispersion's_part_of_PBE0's_value_kJ_per_mol": -6.0}, "saddle_in_PBE0-D3(BJ)": {"imaginary_wavenumber_cm⁻¹": 854, "breaking": [{"bond": "F–H", "length_Å": 1.114, "order": 0.41}, {"bond": "In–C", "length_Å": 2.362, "order": 0.44}], "forming": [{"bond": "C–H", "length_Å": 1.471, "order": 0.35}, {"bond": "In–F", "length_Å": 2.301, "order": 0.23}], "moving_hydrogen's_intrinsic_charge_e": 0.37, "centre's_intrinsic_charge_e": 1.11, "atoms_Å": "In 0.000 0.000 0.000; C 1.335 0.697 -2.684; C 0.613 1.376 -1.529; H 1.617 1.418 -3.457; H 2.253 0.201 -2.358; H 0.714 -0.064 -3.160; H 1.237 2.141 -1.061; H -0.297 1.877 -1.866; C -0.282 -0.503 3.256; C -0.151 0.648 2.267; H 0.189 -0.281 4.216; H 0.169 -1.418 2.867; H -1.331 -0.734 3.449; H 0.902 0.945 2.158; H -0.608 1.566 2.656; C 2.561 -3.391 -1.260; Si 1.751 -2.655 0.262; C 2.829 -1.208 0.816; C 1.766 -3.934 1.633; N 0.171 -2.052 -0.051; Si -1.251 -2.967 -0.406; C -0.828 -4.629 -1.168; C -2.266 -3.252 1.141; C -2.290 -2.014 -1.645; H 3.597 -3.672 -1.054; H 2.564 -2.672 -2.083; H 2.035 -4.285 -1.601; H 3.854 -1.550 0.976; H 2.889 -0.410 0.066; H 2.488 -0.775 1.760; H 1.149 -4.799 1.378; H 2.780 -4.296 1.820; H 1.379 -3.517 2.565; H -0.196 -5.241 -0.521; H -1.748 -5.190 -1.351; H -0.316 -4.508 -2.125; H -2.583 -2.297 1.568; H -3.164 -3.840 0.932; H -1.683 -3.782 1.898; H -1.726 -1.822 -2.562; H -3.181 -2.584 -1.919; H -2.635 -1.059 -1.240; F -2.154 0.472 0.658; H -1.351 0.609 1.418"}}, "rates": {"method": "Transition-state theory for this one path, with no tunnelling or recrossing, for a free precursor molecule in 100 Pa of the co-reactant. It's capped where the step or its reverse would outrun the collisions of hard spheres 5 Å across. Where the two bind by over about 90 kJ/mol, most of the precursor can be held as their complex, and reacts more slowly than this. It's the forward rate alone, in the high-pressure limit, so a small molecule at a reactor's pressure can be far slower, and a surface far faster. The rates aren't checked against measurements, and an error of 10 kJ/mol changes one 8-fold at 300 °C. The methods share their entropies, whose error can be tenfold too, and isn't in the spread.", "200 °C": {"log10_of_the_rate_per_s": {"ωB97M-V": 0.5, "PBE0-D3(BJ)": 1.0, "r²SCAN-D4": 2.5, "ωB97M(2)": 0.1, "CCSD(T)": -0.6}, "spread_across_methods_in_powers_of_ten": 3.1, "in_ωB97M-V": {"set_by": "the saddle", "ΔH_kJ_per_mol": 13, "log10_of_the_prefactor_of_exp(−ΔH/RT)_per_s": 2.0}}, "300 °C": {"log10_of_the_rate_per_s": {"ωB97M-V": 0.9, "PBE0-D3(BJ)": 1.3, "r²SCAN-D4": 2.5, "ωB97M(2)": 0.5, "CCSD(T)": -0.1}, "spread_across_methods_in_powers_of_ten": 2.6, "in_ωB97M-V": {"set_by": "the saddle", "ΔH_kJ_per_mol": 13, "log10_of_the_prefactor_of_exp(−ΔH/RT)_per_s": 2.0}}, "400 °C": {"log10_of_the_rate_per_s": {"ωB97M-V": 1.1, "PBE0-D3(BJ)": 1.4, "r²SCAN-D4": 2.5, "ωB97M(2)": 0.8, "CCSD(T)": 0.3}, "spread_across_methods_in_powers_of_ten": 2.2, "in_ωB97M-V": {"set_by": "the saddle", "ΔH_kJ_per_mol": 13, "log10_of_the_prefactor_of_exp(−ΔH/RT)_per_s": 2.1}}}, "species": [{"species": "InEt2(hmds)", "name": "(bis(trimethylsilyl)amido)diethylindium (INCA-1)", "formula": "C10H28InNSi2", "spin": "singlet", "starts_relaxed": {"by the learned potential": 40, "by DFT, until clearly higher": 2}, "in_PBE0-D3(BJ)": {"bonds_to_the_centre": [{"ligand": "Et", "count": 2, "distances_Å": {"In–C": 2.16}, "bond_order": 0.83, "relaxed_force_constant_N_per_m": 184, "ligand's_intrinsic_charge_e": -0.27}, {"ligand": "hmds", "count": 1, "distances_Å": {"In–N": 2.107}, "bond_order": 0.67, "relaxed_force_constant_N_per_m": 196, "ligand's_intrinsic_charge_e": -0.46}], "angles_degrees": {"C–In–C": [137], "C–In–N": [110, 112]}, "centre's_charge_e": {"intrinsic": 1.0, "Bader": 1.34}, "dipole_moment_D": 1.67, "highest_filled_level_eV": -6.2, "orbital_gap_eV": 5.56, "zero_point_energy_kJ_per_mol": 936.5, "entropy_at_298_K_J_per_mol_K": 705, "strongest_harmonic_infrared_bands_[cm⁻¹,km/mol]": [[832, 152], [847, 162], [894, 274], [1048, 512], [1269, 203]], "atoms_Å": "In 0.000 0.000 0.000; C 1.339 0.198 -2.787; C 0.634 1.075 -1.763; H 1.586 0.755 -3.695; H 2.272 -0.210 -2.394; H 0.726 -0.656 -3.080; H 1.269 1.906 -1.446; H -0.266 1.529 -2.188; C -0.403 -0.368 3.040; C -0.953 0.461 1.887; H -0.981 -0.221 3.957; H 0.632 -0.105 3.271; H -0.416 -1.436 2.811; H -0.877 1.530 2.091; H -2.016 0.248 1.736; C 2.798 -3.337 -1.270; Si 1.898 -2.606 0.205; C 2.870 -1.094 0.784; C 1.921 -3.879 1.584; N 0.316 -2.076 -0.167; Si -1.083 -2.994 -0.516; C -0.731 -4.420 -1.681; C -1.903 -3.687 1.025; C -2.326 -1.836 -1.341; H 3.827 -3.601 -1.014; H 2.825 -2.630 -2.103; H 2.299 -4.242 -1.623; H 3.899 -1.363 1.037; H 2.935 -0.322 0.009; H 2.434 -0.650 1.685; H 1.385 -4.785 1.288; H 2.943 -4.171 1.840; H 1.443 -3.490 2.486; H -0.053 -5.145 -1.223; H -1.651 -4.950 -1.940; H -0.268 -4.069 -2.606; H -2.189 -2.884 1.709; H -2.804 -4.255 0.780; H -1.224 -4.351 1.563; H -1.921 -1.400 -2.258; H -3.242 -2.369 -1.608; H -2.635 -1.020 -0.677"}}, {"species": "HF", "name": "hydrogen fluoride", "formula": "HF", "smiles": "F", "spin": "singlet"}, {"species": "InEtF(hmds)", "name": "(bis(trimethylsilyl)amido)(ethyl)fluoroindium", "formula": "C8H23FInNSi2", "spin": "singlet", "starts_relaxed": {"by the learned potential": 32, "by DFT, until clearly higher": 2}, "in_PBE0-D3(BJ)": {"bonds_to_the_centre": [{"ligand": "Et", "count": 1, "distances_Å": {"In–C": 2.138}, "bond_order": 0.87, "relaxed_force_constant_N_per_m": 193, "ligand's_intrinsic_charge_e": -0.21}, {"ligand": "F", "count": 1, "distances_Å": {"In–F": 1.984}, "bond_order": 0.57, "relaxed_force_constant_N_per_m": 269, "ligand's_intrinsic_charge_e": -0.63}, {"ligand": "hmds", "count": 1, "distances_Å": {"In–N": 2.03}, "bond_order": 0.85, "relaxed_force_constant_N_per_m": 264, "ligand's_intrinsic_charge_e": -0.34}], "angles_degrees": {"C–In–F": [111], "C–In–N": [142], "F–In–N": [107]}, "centre's_charge_e": {"intrinsic": 1.19, "Bader": 1.55}, "dipole_moment_D": 3.35, "highest_filled_level_eV": -6.9, "orbital_gap_eV": 5.93, "zero_point_energy_kJ_per_mol": 774.6, "entropy_at_298_K_J_per_mol_K": 662, "strongest_harmonic_infrared_bands_[cm⁻¹,km/mol]": [[837, 144], [862, 156], [895, 458], [984, 466], [1270, 155]], "atoms_Å": "In 0.000 0.000 0.000; C 0.269 1.962 2.342; C 1.139 1.120 1.421; H -0.383 1.345 2.962; H 0.886 2.563 3.016; H -0.374 2.642 1.783; H 1.757 0.412 1.976; H 1.822 1.739 0.835; F -1.803 0.788 -0.250; C -1.092 -4.192 -2.127; Si -1.391 -2.410 -1.622; C -2.235 -1.499 -3.019; C -2.509 -2.418 -0.120; N 0.113 -1.631 -1.203; Si 1.663 -1.995 -1.879; C 2.345 -3.627 -1.263; C 2.880 -0.651 -1.370; C 1.599 -2.015 -3.752; H -0.664 -4.772 -1.307; H -0.433 -4.288 -2.992; H -2.048 -4.650 -2.394; H -3.180 -1.975 -3.293; H -2.448 -0.473 -2.711; H -1.602 -1.467 -3.908; H -2.763 -1.400 0.186; H -2.040 -2.939 0.719; H -3.446 -2.934 -0.345; H 3.355 -3.793 -1.646; H 2.393 -3.640 -0.172; H 1.726 -4.468 -1.579; H 3.026 -0.601 -0.287; H 2.583 0.340 -1.724; H 3.858 -0.862 -1.811; H 2.587 -2.224 -4.171; H 1.267 -1.048 -4.137; H 0.913 -2.775 -4.130"}}, {"species": "C2H6", "name": "ethane", "formula": "C2H6", "smiles": "CC", "spin": "singlet"}], "run_times": ["search over shapes, conformers and spins, with the learned potential OrbMol-v2, 4 runs (2 to 42 atoms): 10 to 532 s each on 4 vCPUs (AMD EPYC, Intel Xeon).", "PBE0-D3(BJ) relaxations and vibrations, in the DFT code, 2 runs (36 to 42 atoms): 519 to 570 s each on 16 vCPUs (AMD EPYC).", "single points in four functionals, with PBE0's charges and bond orders, in the DFT code, 3 runs (36 to 44 atoms): 300 to 460 s each on 16 vCPUs (AMD EPYC, Intel Xeon).", "PBE0-D3(BJ) relaxations and vibrations, in the DFT code, 2 runs (2 to 8 atoms): 4 to 12 s each on 4 vCPUs (AMD EPYC).", "single points in four functionals, with PBE0's charges and bond orders, in the DFT code, 2 runs (2 to 8 atoms): 9 to 19 s each on 4 vCPUs (AMD EPYC).", "PBE0 single points without and with spin–orbit coupling, in the DFT code, 3 runs (36 to 44 atoms): 30 to 49 s each on 16 vCPUs (AMD EPYC).", "CCSD(T) in a triple-zeta basis, and MP2 in a quadruple-zeta one, in the DFT code, 3 runs (36 to 44 atoms): 71 to 187 s each on one H200.", "PBE0 single points without and with spin–orbit coupling, in the DFT code, 2 runs (2 to 8 atoms): 3 to 5 s each on 4 vCPUs (AMD EPYC).", "CCSD(T) in a triple-zeta basis, and MP2 in a quadruple-zeta one, in the DFT code, 2 runs (2 to 8 atoms): 3 to 8 s each on 4 vCPUs (AMD EPYC).", "search for the saddle point, with the learned potential OrbMol-v2 (44 atoms): 1,940 s on 4 vCPUs (AMD EPYC).", "PBE0-D3(BJ) saddle search and vibrations, in the DFT code (44 atoms): 1,344 s on 16 vCPUs (AMD EPYC)."]}